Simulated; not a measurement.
{"formula": "HTeO3", "space_group": "Pna2_1", "property": "electric field gradients and quadrupole couplings", "method": {"name": "r²SCAN+rVV10", "program": "dft", "known_error": "In our tests on 74 crystals, 83 quadrupole couplings of various elements lay typically 10% from the measured ones, and within 25% four times in five, though small ones can be far off."}, "notes": ["The gradients are for atoms at rest. Vzz is the tensor's principal value of largest size. A coupling is the size of eQVzz/h, for the isotope's tabulated quadrupole moment Q (Stone, IAEA, INDC(NDS)-0833, 2021). A site's number counts its element's sites in the structure's order.", "Spin–orbit coupling is left out, which can move the gradients at and beside Te. In our tests it moved some heavy elements' by next to nothing, and Bi's in Bi₂Se₃ by over half.", "Our tests had no ²H. Where water or a CH₃, NH₃ or NH₄ group turns, a measured coupling is an average, and can be far smaller.", "The remaining notes are on the crystal's structure and ground state.", "The gap in r²SCAN+rVV10 is typically 20 to 30% too narrow, by our tests."], "caution": "Some of these results are doubtful; see the notes after them.", "values": {"sites": {"H1": {"Vzz_1e21_V_per_m2": 3.28, "asymmetry": 0.13, "isotope": "2H", "quadrupole_coupling_size_MHz": 0.227, "highest_NQR_line_MHz": 0.177}, "H2": {"Vzz_1e21_V_per_m2": 3.2, "asymmetry": 0.12, "isotope": "2H", "quadrupole_coupling_size_MHz": 0.221, "highest_NQR_line_MHz": 0.172}, "Te1": {"Vzz_1e21_V_per_m2": -47.3, "asymmetry": 0.19}, "Te2": {"Vzz_1e21_V_per_m2": -8.1, "asymmetry": 0.38}, "O1": {"Vzz_1e21_V_per_m2": 13.8, "asymmetry": 0.68, "Vzz_axis": "at 22° to its shortest bond (to Te)", "isotope": "17O", "quadrupole_coupling_size_MHz": 8.57, "highest_NQR_line_MHz": 2.39}, "O2": {"Vzz_1e21_V_per_m2": 12.4, "asymmetry": 0.35, "Vzz_axis": "at 13° to its shortest bond (to Te)", "isotope": "17O", "quadrupole_coupling_size_MHz": 7.65, "highest_NQR_line_MHz": 2.24}, "O3": {"Vzz_1e21_V_per_m2": 13.0, "asymmetry": 0.94, "Vzz_axis": "at 27° to its shortest bond (to Te)", "isotope": "17O", "quadrupole_coupling_size_MHz": 8.05, "highest_NQR_line_MHz": 2.15}, "O4": {"Vzz_1e21_V_per_m2": 14.6, "asymmetry": 0.33, "Vzz_axis": "towards a neighbouring Te", "isotope": "17O", "quadrupole_coupling_size_MHz": 9.01, "highest_NQR_line_MHz": 2.65}, "O5": {"Vzz_1e21_V_per_m2": -13.6, "asymmetry": 0.71, "Vzz_axis": "at 89° to the line to its nearest atom, an H", "isotope": "17O", "quadrupole_coupling_size_MHz": 8.44, "highest_NQR_line_MHz": 2.34}, "O6": {"Vzz_1e21_V_per_m2": -12.2, "asymmetry": 0.84, "Vzz_axis": "at 90° to the line to its nearest atom, an H", "isotope": "17O", "quadrupole_coupling_size_MHz": 7.58, "highest_NQR_line_MHz": 2.06}}}, "structure": {"cell": {"a": 12.017, "b": 8.018, "c": 4.726}, "sites": [["H", "4a", 0.2224, 0.1145, 0], ["H", "4a", 0.2495, 0.385, 0.1966], ["Te", "4a", 0.0603, 0.6404, 0.0437], ["Te", "4a", 0.1104, 0.0343, 0.4099], ["O", "4a", 0.0152, 0.9073, 0.6687], ["O", "4a", 0.0492, 0.546, 0.4057], ["O", "4a", 0.0762, 0.2349, 0.6123], ["O", "4a", 0.1484, 0.838, 0.2204], ["O", "4a", 0.209, 0.1693, 0.1837], ["O", "4a", 0.2323, 0.0048, 0.6764]], "relaxed_in": "r²SCAN+rVV10", "starting_structure": "a calculated one from the Materials Project"}, "ground_state": {"method": "r²SCAN+rVV10", "program": "dft", "energy_above_hull_meV_per_atom": 0, "magnetic_order": "none"}, "notes_on_the_results": {"notes": ["By Löwdin's projections, O1's p orbital along the axis of Vzz holds 1.45 electrons, and the two across it 1.82 each on average; O4's p orbital along the axis of Vzz holds 1.43 electrons, and the two across it 1.82 each on average; O5's p orbital along the axis of Vzz holds 1.92 electrons, and the two across it 1.57 each on average. These counts move charge from anions to cations, so they compare only between sites with like neighbours, and to about 0.03 electron. In our tests such counts followed large changes of a gradient, but not always those of about 10%.", "Where the asymmetry is near 1, Vzz's sign and axis say little.", "The remaining notes are on the crystal's structure and ground state.", "Only estimates put some other structures of this formula higher, so one may still be lower. They rest partly on a stored DFT result in the DFT code's r²SCAN+D4, shifted by a fit to the scale of the DFT code's r²SCAN+rVV10, and partly on a structure that a learned potential relaxed, and DFT didn't."]}, "run_times": {"this_property": ["r²SCAN+rVV10 single point with electric field gradients (40 atoms, 96 k-points): 26 s on 16 vCPUs (AMD EPYC).", "r²SCAN+rVV10 single point (40 atoms, 96 k-points): 44 s on 16 vCPUs (AMD EPYC).", "Together these used 19 vCPU-minutes."]}}